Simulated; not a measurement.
{"reaction": "SeBr2 + NH3 → SeBr(NH2) + HBr", "what": "Exchange of Br in selenium dibromide with NH3, in the gas", "ligands": {"NH2": "amido"}, "about": "Each species is calculated as one uncharged molecule in vacuum, in its lowest form found, whatever its form in a real solid, liquid or vapour. Molecules are chosen to fill series, and some have never been made.", "series": ["Exchange of Br in MBr2 with NH3, in the gas", "Exchange of X in SeX2 with NH3, in the gas"], "method": {"program": "The DFT code, in Gaussian basis sets, with all electrons and scalar relativity (X2C).", "structures": "Shapes, conformers and spins were searched with the learned potential OrbMol-v2. The lowest few of each spin were then relaxed in PBE0-D3(BJ), which also gave the harmonic vibrations. That used x2c-TZVPPall on C and H, and the energies' basis on other atoms.", "energies": "Single points on those structures, each with a search for lower electronic states, in x2c-TZVPPall (quadruple zeta from K on) with added diffuse functions, and with no counterpoise correction. Open shells are unrestricted, and so is a singlet where that lowers it. Each species has the spin that is lowest in ωB97M-V, which is the main method. ωB97M(2) is a double hybrid.", "CCSD(T)": "On restricted Hartree–Fock orbitals, in x2c-TZVPPall, plus MP2's change on going to x2c-QZVPPall with added diffuse functions. Hf to Hg instead have cc-pwCVTZ-PP and cc-pwCVQZ-PP, with core potentials. The valence is correlated, with any shells just under it, and the rest is frozen. It isn't extrapolated to a complete basis.", "thermal_terms": "An ideal gas at 1 bar, of rigid rotors with PBE0-D3(BJ)'s unscaled harmonic vibrations. The entropy of modes under about 100 cm⁻¹ is damped by Grimme's formula. Only one conformer counts, so entropies and free energies of floppy molecules are rough. All the methods share these terms, and the spin–orbit shift.", "charges_and_bond_orders": "Intrinsic charges and spin populations come from the DFT code's own form of intrinsic atomic orbitals, and bond orders are Wiberg–Mayer indices in similar orbitals.", "spin_orbit_coupling": "Only degenerate radicals' first-order lowering is counted, from their PBE0 orbitals, or for a free atom from the DFT code's built-in PBE atom."}, "check_against_measurements": "This reaction counts as unchecked, as the check had too few cases like it. On 30 measured exchange enthalpies (nearly all the mean, per ligand, of replacing all of a centre's halides, methyls or hydrides with HF or water), ωB97M-V is off by a mean of 5 kJ/mol (11%), and passes the marks that were set beforehand.", "check_of_the_search": "Of 139 random reactions that were searched again, with 2.5 times the effort and other random starts, 0 of 263 species and 2 of 32 saddles came out over 4 kJ/mol lower. The largest fall in a barrier was 41 kJ/mol (13%). The reaction enthalpies moved by a mean of 0.1 kJ/mol (0.04%). That leaves out 1 whose repeat hadn't ended.", "products_less_reactants": {"enthalpy_at_298_K_kJ_per_mol": {"ωB97M-V": 27.2, "PBE0-D3(BJ)": 30.1, "r²SCAN-D4": 27.6, "ωB97M(2)": 26.8, "CCSD(T)": 27.0}, "agreement": "The 5 values agree on its sign. They span 3 kJ/mol, or 12% of ωB97M-V's.", "its_parts_kJ_per_mol": {"ωB97M-V electronic energy": 34.9, "spin–orbit shift": 0.0, "PBE0-D3(BJ) zero-point energy": -6.5, "heating to 298 K": -1.2}, "PBE0-D3(BJ)_entropy_at_298_K_J_per_mol_K": -4, "ωB97M-V_Gibbs_energy_at_1_bar_kJ_per_mol": {"298 K": 28, "500 K": 28, "700 K": 28}, "D3(BJ)_dispersion's_part_of_PBE0's_value_kJ_per_mol": 0.5}, "barrier": {"path": "One step, in the reactant's spin, in which one molecule of the co-reactant binds to the centre, and passes a hydrogen to the leaving ligand's donor atom. No other mechanism was searched, and one may be faster. Any complex of the two reactants isn't calculated here. Where a Lewis acid meets a base such as NH3 or H2O, the barrier from their complex can be higher by 100 kJ/mol or more.", "search": "It's the lowest found in 16 tries with the learned potential OrbMol-v2, refined in PBE0-D3(BJ). It was followed downhill to both sides in PBE0-D3(BJ) too.", "check_against_measurements": "This kind of step is unchecked, as the check had no such case. A check on 9 measured activation energies (of β-hydride elimination from alkyls of B, Al and Ga, and of the decay of SiH4, Si2H6 and GeH4) missed its marks, as only 5 gave a saddle in PBE0. With ωB97M-V added for such saddles, 9 of the same cases give one, and ωB97M-V is off by a mean of 10 kJ/mol (6.3%), and most on Si2H6, whose saddle lies under its products. Its changes between like molecules are 83% off, and too few are clear for a verdict.", "from_the_separate_reactants_to_the_saddle_without_tunnelling": {"enthalpy_at_298_K_kJ_per_mol": {"ωB97M-V": 31.0, "PBE0-D3(BJ)": 19.3, "r²SCAN-D4": 15.0, "ωB97M(2)": 29.1, "CCSD(T)": 29.5}, "agreement": "The 5 values agree on its sign. They span 16 kJ/mol, or 52% of ωB97M-V's.", "its_parts_kJ_per_mol": {"ωB97M-V electronic energy": 40.5, "spin–orbit shift": 0.0, "PBE0-D3(BJ) zero-point energy": -4.6, "heating to 298 K": -4.9}, "PBE0-D3(BJ)_entropy_at_298_K_J_per_mol_K": -151, "ωB97M-V_Gibbs_energy_at_1_bar_kJ_per_mol": {"298 K": 76, "500 K": 108, "700 K": 140}, "D3(BJ)_dispersion's_part_of_PBE0's_value_kJ_per_mol": -7.3}, "saddle_in_PBE0-D3(BJ)": {"imaginary_wavenumber_cm⁻¹": 458, "breaking": [{"bond": "N–H", "length_Å": 1.398, "order": 0.34}, {"bond": "Se–Br", "length_Å": 3.246, "order": 0.09}], "forming": [{"bond": "Br–H", "length_Å": 1.605, "order": 0.59}, {"bond": "Se–N", "length_Å": 1.867, "order": 0.92}], "moving_hydrogen's_intrinsic_charge_e": 0.22, "centre's_intrinsic_charge_e": 0.4, "atoms_Å": "Se 0.000 0.000 0.000; Br 1.564 -2.293 1.683; Br -0.505 1.944 -1.184; N 1.803 0.332 0.357; H 1.958 -0.875 1.044; H 2.348 0.402 -0.495; H 1.926 1.159 0.929"}}, "rates": {"method": "Transition-state theory for this one path, with no tunnelling or recrossing, for a free precursor molecule in 100 Pa of the co-reactant. It's capped where the step or its reverse would outrun the collisions of hard spheres 5 Å across. Where the two bind by over about 90 kJ/mol, most of the precursor can be held as their complex, and reacts more slowly than this. It's the forward rate alone, in the high-pressure limit, so a small molecule at a reactor's pressure can be far slower, and a surface far faster. The rates aren't checked against measurements, and an error of 10 kJ/mol changes one 8-fold at 300 °C. The methods share their entropies, whose error can be tenfold too, and isn't in the spread.", "200 °C": {"log10_of_the_rate_per_s": {"ωB97M-V": -1.5, "PBE0-D3(BJ)": -0.2, "r²SCAN-D4": 0.3, "ωB97M(2)": -1.3, "CCSD(T)": -1.3}, "spread_across_methods_in_powers_of_ten": 1.8, "in_ωB97M-V": {"set_by": "the saddle", "ΔH_kJ_per_mol": 31, "log10_of_the_prefactor_of_exp(−ΔH/RT)_per_s": 2.0}}, "300 °C": {"log10_of_the_rate_per_s": {"ωB97M-V": -0.8, "PBE0-D3(BJ)": 0.2, "r²SCAN-D4": 0.6, "ωB97M(2)": -0.7, "CCSD(T)": -0.7}, "spread_across_methods_in_powers_of_ten": 1.5, "in_ωB97M-V": {"set_by": "the saddle", "ΔH_kJ_per_mol": 32, "log10_of_the_prefactor_of_exp(−ΔH/RT)_per_s": 2.1}}, "400 °C": {"log10_of_the_rate_per_s": {"ωB97M-V": -0.4, "PBE0-D3(BJ)": 0.5, "r²SCAN-D4": 0.9, "ωB97M(2)": -0.2, "CCSD(T)": -0.3}, "spread_across_methods_in_powers_of_ten": 1.2, "in_ωB97M-V": {"set_by": "the saddle", "ΔH_kJ_per_mol": 33, "log10_of_the_prefactor_of_exp(−ΔH/RT)_per_s": 2.2}}}, "species": [{"species": "SeBr2", "name": "selenium dibromide", "formula": "Br2Se", "spin": "singlet", "starts_relaxed": {"by the learned potential": 8, "by DFT, until clearly higher": 3}, "in_PBE0-D3(BJ)": {"bonds_to_the_centre": [{"ligand": "Br", "count": 2, "distances_Å": {"Se–Br": 2.3}, "bond_order": 0.99, "relaxed_force_constant_N_per_m": 219, "ligand's_intrinsic_charge_e": -0.11}], "angles_degrees": {"Br–Se–Br": [103]}, "centre's_charge_e": {"intrinsic": 0.22, "Bader": 0.37}, "dipole_moment_D": 0.64, "highest_filled_level_eV": -6.85, "orbital_gap_eV": 3.82, "zero_point_energy_kJ_per_mol": 4.3, "entropy_at_298_K_J_per_mol_K": 317, "strongest_harmonic_infrared_bands_[cm⁻¹,km/mol]": [[306, 30]], "atoms_Å": "Se 0.000 0.000 0.000; Br 1.222 -1.795 0.757; Br -2.119 -0.473 0.758"}}, {"species": "NH3", "name": "ammonia", "formula": "H3N", "smiles": "N", "spin": "singlet"}, {"species": "SeBr(NH2)", "name": "amidobromoselenium", "formula": "H2BrNSe", "spin": "singlet", "starts_relaxed": {"by the learned potential": 24, "by DFT, until clearly higher": 3}, "in_PBE0-D3(BJ)": {"bonds_to_the_centre": [{"ligand": "Br", "count": 1, "distances_Å": {"Se–Br": 2.355}, "bond_order": 0.86, "relaxed_force_constant_N_per_m": 179, "ligand's_intrinsic_charge_e": -0.23}, {"ligand": "NH2", "count": 1, "distances_Å": {"Se–N": 1.787}, "bond_order": 1.08, "relaxed_force_constant_N_per_m": 330, "ligand's_intrinsic_charge_e": -0.14}], "angles_degrees": {"Br–Se–N": [106]}, "centre's_charge_e": {"intrinsic": 0.37, "Bader": 0.61}, "dipole_moment_D": 2.06, "highest_filled_level_eV": -6.66, "orbital_gap_eV": 4.54, "zero_point_energy_kJ_per_mol": 72.5, "entropy_at_298_K_J_per_mol_K": 307, "strongest_harmonic_infrared_bands_[cm⁻¹,km/mol]": [[284, 20], [457, 21], [568, 255], [3557, 22], [3670, 43]], "atoms_Å": "Se 0.000 0.000 0.000; Br -2.113 -1.024 0.185; N 0.478 0.420 1.670; H -0.087 1.129 2.113; H 0.654 -0.367 2.277"}}, {"species": "HBr", "name": "hydrogen bromide", "formula": "HBr", "smiles": "Br", "spin": "singlet"}], "run_times": ["search over shapes, conformers and spins, with the learned potential OrbMol-v2, 4 runs (2 to 5 atoms): 10 to 26 s each on 4 vCPUs (AMD EPYC).", "PBE0-D3(BJ) relaxations and vibrations, in the DFT code, 4 runs (2 to 5 atoms): 6 to 167 s each on 4 vCPUs (AMD EPYC).", "single points in four functionals, with PBE0's charges and bond orders, in the DFT code, 5 runs (2 to 7 atoms): 10 to 167 s each on 4 vCPUs (AMD EPYC).", "CCSD(T) in a triple-zeta basis, and MP2 in a quadruple-zeta one, in the DFT code, 2 runs (3 to 5 atoms): 13 to 22 s each on 8 vCPUs (AMD EPYC).", "CCSD(T) in a triple-zeta basis, and MP2 in a quadruple-zeta one, in the DFT code, 2 runs (2 to 4 atoms): 3 s each on 4 vCPUs (AMD EPYC).", "search for the saddle point, with the learned potential OrbMol-v2 (7 atoms): 71 s on 4 vCPUs (AMD EPYC).", "PBE0-D3(BJ) saddle search and vibrations, in the DFT code (7 atoms): 445 s on 4 vCPUs (AMD EPYC).", "CCSD(T) in a triple-zeta basis, and MP2 in a quadruple-zeta one, in the DFT code (7 atoms): 25 s on 16 vCPUs (AMD EPYC)."]}